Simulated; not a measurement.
{"formula": "Mg3Ag6Al2", "space_group": "P-1", "property": "Bader charges", "method": {"name": "r²SCAN, with Bader's analysis of the density", "program": "our DFT code", "known_error": "In our tests on over 100 crystals, our DFT code's and VASP's mean charges of an element differed by 0.01 e in the median, and by about 0.3 e at most, in perchlorates, where our DFT code's match a calculation with all the electrons."}, "notes": ["Sites are numbered by element in the order of the structure's list, and are given only where an element's atoms differ by 0.05 e or more.", "A Bader charge is not an oxidation state: in a salt it's usually smaller, and in an alloy it also counts how the atoms share the space.", "Our own script averages the atoms' charges, and gives any maximum of the density on a bond between two like atoms of a non-metal or metalloid to those atoms.", "Electrons between the atoms, as in an electride, count as an atom's unless the density has a maximum there."], "structure": {"cell": {"a": 4.928, "b": 5.394, "c": 8.035, "alpha": 89.72, "beta": 91.63, "gamma": 114.04}, "sites": [["Mg", "1a", 0, 0, 0], ["Mg", "2i", 0.0239, 0.1983, 0.6303], ["Ag", "2i", 0.0863, 0.3513, 0.2728], ["Ag", "2i", 0.4496, 0.7347, 0.5485], ["Ag", "2i", 0.4976, 0.8746, 0.1784], ["Al", "2i", 0.3848, 0.6002, 0.8796]], "relaxed_in": "r²SCAN", "starting_structure": "a calculated one from the Alexandria database"}, "values": {"mean_charges_e": {"Mg": 1.54, "Ag": -0.94, "Al": 0.51}, "charges_of_unlike_sites_e": {"Ag1": -1.06, "Ag2": -0.72, "Ag3": -1.04}, "mean_basin_volumes_Å3": {"Mg": 6.4, "Ag": 23.9, "Al": 16.2}}, "ground_state": {"method": "r²SCAN", "program": "our DFT code", "energy_above_hull_meV_per_atom": 67, "magnetic_order": "none"}, "run_times": {"this_property": ["Our DFT code, r²SCAN single point with Bader charges (11 atoms, 432 k-points): 24 s on 16 vCPUs (Intel Xeon)."]}}